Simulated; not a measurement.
{"formula": "YMg2Cu9", "space_group": "P6_3/mmc", "property": "dilute substitutional solute", "of": {"solute": "Se"}, "method": {"name": "r²SCAN supercell, relaxed in a fixed cell and corrected for its strain", "program": "dft", "known_error": "In pure non-magnetic metals, plain r²SCAN missed 22 measured heats of solution by 0.13 eV on average and up to 0.5, 32 changes of volume by 0.6 Å³ and up to 3.8, with transition metals' the worst, and 18 bindings with a vacancy by 0.07 eV and up to 0.2, and all three heats at saturation were 0.3 to 0.7 eV too high; no compound was checked."}, "notes": ["One atom of Se took the place of one of Cu or Mg or Y in a supercell of 96 atoms that repeats every 9.9 Å, and the atoms were relaxed in the fixed cell. Each of six unlike sites was calculated.", "An element's sites are numbered in the order in which the structure lists them."], "caution": "Some of these results are doubtful; see the notes after them.", "values": {"replaces": "Cu", "site": ["Cu", "2b", 0, 0, 0.25], "heat_of_solution_from_its_element_eV": -0.97, "chemical_potential_of_the_replaced_atom_for_that_heat_from_its_element_eV": -0.1, "heat_of_solution_at_saturation_eV": 2.0, "change_of_volume_Å3_per_solute_atom": 6.4}, "structure": {"cell": {"a": 4.965, "c": 16.014}, "sites": [["Y", "2c", "1/3", "2/3", 0.25], ["Mg", "4f", "1/3", "2/3", 0.0324], ["Cu", "2a", 0, 0, 0], ["Cu", "2b", 0, 0, 0.25], ["Cu", "2d", "1/3", "2/3", 0.75], ["Cu", "12k", 0.1678, 0.3356, 0.6234]], "relaxed_in": "r²SCAN", "starting_structure": "a calculated one from the Materials Project"}, "ground_state": {"method": "r²SCAN", "program": "dft", "energy_above_hull_meV_per_atom": 0, "magnetic_order": "none"}, "notes_on_the_results": {"notes": ["Its heat of solution on Cu2 is −0.97 eV, counted from trigonal Se (space group P3_121), so dissolving it gives off heat. That is for the growth of the host that favours the solute most, with a chemical potential, counted from the element at 0 K, of −0.10 eV for Cu, in equilibrium with solid MgCu₂ from the Materials Project and solid YMgCu₄ from the Materials Project. The heat would be −0.69 eV on Cu3, −0.48 eV on Cu4, −0.47 eV on Cu1, −0.32 eV on Mg and 0.61 eV on Y, in the growth that favours each. So those differences needn't be site preferences. The Se prefers the site of Cu2 to that of Mg by 0.91 eV where the host is grown poorest in Cu, the site of Cu2 to that of Mg by 0.55 eV where it is poorest in Mg, and the site of Cu2 to that of Mg by 0.60 eV where it is poorest in Y. At saturation the heat on Cu2 is 2.00 eV, with chemical potentials, counted from the elements at 0 K, of −2.87 eV for Se and 0.00 eV for Cu, in equilibrium with elemental Cu, solid MgCu₂ from the Materials Project and solid Y₅Se₆ from Alexandria. That heat depends on how stable solid Y₅Se₆ really is, for which only a predicted structure was used. The higher the heat at saturation, the less dissolves.", "With the Se on Cu2, relaxing moves the nearest atoms: 9 Cu by 0.10 Å outwards; 3 Y by 0.04 Å outwards. The Se stays on the site, and as nearest neighbours has 9 Cu at 2.58 to 2.96 Å and 3 Y at 2.91 Å. By the cell's stress and the host's bulk modulus, each atom of Se would swell the crystal by 6.4 Å³, or 45% of a mean atom's volume. This state has no moments, and no run started with one on the solute.", "On Cu3 the Se would change the volume by +7.1 Å³, and has 9 Cu at 2.55 to 2.97 Å and 3 Y at 2.92 Å. On Cu4 it would change the volume by +6.9 Å³, and has 7 Cu at 2.52 to 2.61 Å and 3 Mg at 2.98 to 3.02 Å. On Cu1 it would change the volume by +6.9 Å³, and has 6 Cu at 2.52 Å and 6 Mg at 3.00 Å. On Mg it would change the volume by +3.0 Å³, ends 0.56 Å off the site, and has 9 Cu at 2.70 to 3.16 Å, 1 Y at 2.94 Å and 3 Mg at 3.21 Å. On Y it would change the volume by −3.1 Å³, ends 0.73 Å off the site, and has 1 Mg at 2.76 Å and 12 Cu at 2.77 to 2.90 Å.", "No site between the atoms was calculated. Each cell was relaxed again after the Se had been pushed 0.3 Å off its place, so that no symmetry could hold it. That lowered the cell's energy by 0.13 eV for the lone Se on Y, and the results above are for that form. A lower form may still have been missed. Zero-point motion and the entropy of vibrations are left out."]}, "run_times": {"this_property": ["Choice of a supercell: 1 s on 16 vCPUs (Intel Xeon).", "r²SCAN single point, 17 runs: from 32 s (24 atoms, 576 k-points) to 15 min (96 atoms, 144 k-points) on 16 vCPUs, summing to 71 min.", "r²SCAN relaxation in a fixed cell, 19 runs (96 atoms, 18 k-points): from 58 s (4 steps) to 8.7 min (6 steps) on 16 vCPUs, summing to 69 min.", "Together these used 37 vCPU-hours.", "Its runs, timed or not, include those on the perfect crystal, but not any shared ones behind its elements' energies and its competing phases."]}}